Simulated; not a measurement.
{"formula": "La8ScIn2", "space_group": "Immm", "property": "magnetic moments under pressure", "method": {"name": "r²SCAN, from cells of slightly less and more volume with the shape and atoms relaxed, at 0 K", "program": "dft", "known_error": "In our tests of r²SCAN on three strongly magnetic metals, the net moment's fall with pressure was within 12% of the measured one in two of them, but three times too small in YFe₂, and in 29 crystals whose d ln m/d ln V was 1 or more, another meta-GGA found no magnetic order in half, and typically differed by a factor of two in the rest."}, "caution": "The crystal's structure or ground state is in some doubt; see the notes after the results.", "structure": {"cell": {"a": 5.31, "b": 8.928, "c": 15.923}, "sites": [["La", "4g", 0, 0.327, 0], ["La", "4i", 0, 0, 0.1439], ["La", "8l", 0, 0.2214, 0.3438], ["Sc", "2b", 0, 0.5, 0.5], ["In", "4j", 0.5, 0, 0.3049]], "relaxed_in": "r²SCAN", "starting_structure": "a calculated one from the Alexandria database"}, "values": {"log_moment_slope_with_log_volume": 3.11, "hydrostatic_bulk_modulus_GPa": 34.5}, "ground_state": {"method": "r²SCAN", "program": "dft", "energy_above_hull_meV_per_atom": 85, "magnetic_order": "antiferromagnetic"}, "notes_on_the_results": {"notes": ["With 2% less and more volume (steps of 0.02 in ln V), and the shape and atoms relaxed, in the same magnetic order, the pressure changes by +0.71 and −0.67 GPa, which is a bulk modulus of 34.5 GPa. Each 1% of volume changes a by 0.36%, b by 0.18% and c by 0.45%.", "The integral of the spin density's size, which is 0.28 μB per atom, changes by −6.08% when squeezed and by +6.35% when stretched, so d ln m/d ln V is 3.11.", "The remaining notes are on the crystal's structure and ground state.", "DFT often gives a metal weak moments that the real one lacks, so this one's may not be real."]}, "run_times": {"this_property": ["r²SCAN relaxation in a fixed cell, 8 runs (22 atoms, 120 k-points, spin-polarised): from 2.6 min (2 steps) to 5.9 min (5 steps) on 16 vCPUs (Intel Xeon), summing to 34 min."]}}